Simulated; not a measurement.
{"series": "The As–Ti system: Hall coefficients", "what_changes": "the structure, and the share of Ti where the formulas differ", "about": "These values are gathered from the members' own records, and the series may have further members that aren't given here. A pair of members is compared in the methods that have both. The methods disagree on it if two put it in opposite orders, each by more than any stated margin, and it's otherwise too close to tell if one is within that margin. Signs are counted likewise. A percentage is null where the mean size is within the margin. Agreement between methods doesn't show that they're right.", "quantities": [{"quantity": "the mean weak-field Hall coefficient at 295 K, for equal mean free paths, in 1e-10 m³/C", "methods_and_checks": ["Plane-wave PAW DFT, on perfect crystals at zero pressure, some of which may really be disordered, or stable only at another pressure or temperature. The main method is r²SCAN. Every method takes the main one's 0 K lattice. The transport is semiclassical, and the scattering isn't calculated: all states are assumed to have equal paths. The mean is a third of the Hall tensor's trace, and is negative for electrons. Our Hall coefficients missed their lab check, which was fixed beforehand for equal paths. In 15 nonmagnetic compounds at room temperature, two of them silicides and none an aluminide, the main method's differed from the measured ones by a median 59%, with one sign wrong, and 5 of 14 elements' signs were wrong too. For equal times the compounds' differed by 57%, with no sign wrong. With the phonons' own scattering they differed by 39%, with no sign wrong, in the 14 that gave a value. Most of the measurements are of films or were read off figures, and three doubtful ones were left out. Other studies of three of our worst misses, which we looked for only afterwards, differ from those used by up to tenfold and lie nearer to ours, so these figures may overstate our errors up to twofold."], "members": [{"member": "TiAs2 (Pnnm)", "note": "In r²SCAN its ρλ differs 2.7-fold between directions, so a polycrystal's Hall coefficient can lie far from this mean.", "r²SCAN": -16.1, "PBEsol": -13.7, "LAK": -16.2, "HSE06": -16.6, "r²SCAN with spin–orbit coupling": -16.8}, {"member": "TiAs (P6_3/mmc)", "note": "In HSE06 the program warned of a possible lower state, with a gap or unpaired spins, though true metals can get that warning too. None was searched for. In r²SCAN its bands' parts of the mean Hall coefficient for equal paths nearly cancel, so unequal scattering could change even its sign.", "r²SCAN": -2.08, "PBEsol": -2.35, "LAK": -1.89, "HSE06": -2.74, "r²SCAN with spin–orbit coupling": -2.27}], "agreement": {"margin": 0.05, "all methods": {"on_each_member's_sign": {"agree": 2, "disagree": 0}, "on_each_pair's_order": {"agree": 1, "disagree": 0}}, "PBEsol against r²SCAN": {"on_each_member's_sign": {"agree": 2, "disagree": 0}, "on_each_pair's_order": {"agree": 1, "disagree": 0}, "mean_difference": 1.07, "mean_absolute_difference_as_percent_of_the_mean_size": 14.7, "mean_absolute_difference_in_changes_between_members_as_percent_of_their_mean_size": 19.0}, "LAK against r²SCAN": {"on_each_member's_sign": {"agree": 2, "disagree": 0}, "on_each_pair's_order": {"agree": 1, "disagree": 0}, "mean_difference": 0.045, "mean_absolute_difference_as_percent_of_the_mean_size": 1.6, "mean_absolute_difference_in_changes_between_members_as_percent_of_their_mean_size": 2.1}, "HSE06 against r²SCAN": {"on_each_member's_sign": {"agree": 2, "disagree": 0}, "on_each_pair's_order": {"agree": 1, "disagree": 0}, "mean_difference": -0.58, "mean_absolute_difference_as_percent_of_the_mean_size": 6.4, "mean_absolute_difference_in_changes_between_members_as_percent_of_their_mean_size": 1.1}, "r²SCAN with spin–orbit coupling against r²SCAN": {"on_each_member's_sign": {"agree": 2, "disagree": 0}, "on_each_pair's_order": {"agree": 1, "disagree": 0}, "mean_difference": -0.445, "mean_absolute_difference_as_percent_of_the_mean_size": 4.9, "mean_absolute_difference_in_changes_between_members_as_percent_of_their_mean_size": 3.6}}}, {"quantity": "the mean weak-field Hall coefficient at 295 K, for equal relaxation times, in 1e-10 m³/C", "methods_and_checks": ["Plane-wave PAW DFT, on perfect crystals at zero pressure, some of which may really be disordered, or stable only at another pressure or temperature. The main method is r²SCAN. Every method takes the main one's 0 K lattice. The transport is semiclassical, and the scattering isn't calculated: all states are assumed to have equal times. The mean is a third of the Hall tensor's trace, and is negative for electrons. Our Hall coefficients missed their lab check, which was fixed beforehand for equal paths. In 15 nonmagnetic compounds at room temperature, two of them silicides and none an aluminide, the main method's differed from the measured ones by a median 59%, with one sign wrong, and 5 of 14 elements' signs were wrong too. For equal times the compounds' differed by 57%, with no sign wrong. With the phonons' own scattering they differed by 39%, with no sign wrong, in the 14 that gave a value. Most of the measurements are of films or were read off figures, and three doubtful ones were left out. Other studies of three of our worst misses, which we looked for only afterwards, differ from those used by up to tenfold and lie nearer to ours, so these figures may overstate our errors up to twofold."], "members": [{"member": "TiAs2 (Pnnm)", "note": "In r²SCAN its ρλ differs 2.7-fold between directions, so a polycrystal's Hall coefficient can lie far from this mean.", "r²SCAN": -23.7, "PBEsol": -20.5, "LAK": -24.0, "HSE06": -25.6, "r²SCAN with spin–orbit coupling": -25.0}, {"member": "TiAs (P6_3/mmc)", "note": "In HSE06 the program warned of a possible lower state, with a gap or unpaired spins, though true metals can get that warning too. None was searched for. In r²SCAN its bands' parts of the mean Hall coefficient for equal paths nearly cancel, so unequal scattering could change even its sign.", "r²SCAN": -1.28, "PBEsol": -1.74, "LAK": -0.807, "HSE06": -1.12, "r²SCAN with spin–orbit coupling": -1.31}], "agreement": {"margin": 0.05, "all methods": {"on_each_member's_sign": {"agree": 2, "disagree": 0}, "on_each_pair's_order": {"agree": 1, "disagree": 0}}, "PBEsol against r²SCAN": {"on_each_member's_sign": {"agree": 2, "disagree": 0}, "on_each_pair's_order": {"agree": 1, "disagree": 0}, "mean_difference": 1.37, "mean_absolute_difference_as_percent_of_the_mean_size": 14.7, "mean_absolute_difference_in_changes_between_members_as_percent_of_their_mean_size": 16.3}, "LAK against r²SCAN": {"on_each_member's_sign": {"agree": 2, "disagree": 0}, "on_each_pair's_order": {"agree": 1, "disagree": 0}, "mean_difference": 0.0865, "mean_absolute_difference_as_percent_of_the_mean_size": 3.1, "mean_absolute_difference_in_changes_between_members_as_percent_of_their_mean_size": 3.4}, "HSE06 against r²SCAN": {"on_each_member's_sign": {"agree": 2, "disagree": 0}, "on_each_pair's_order": {"agree": 1, "disagree": 0}, "mean_difference": -0.87, "mean_absolute_difference_as_percent_of_the_mean_size": 8.2, "mean_absolute_difference_in_changes_between_members_as_percent_of_their_mean_size": 9.2}, "r²SCAN with spin–orbit coupling against r²SCAN": {"on_each_member's_sign": {"agree": 2, "disagree": 0}, "on_each_pair's_order": {"agree": 1, "disagree": 0}, "mean_difference": -0.665, "mean_absolute_difference_as_percent_of_the_mean_size": 5.3, "mean_absolute_difference_in_changes_between_members_as_percent_of_their_mean_size": 5.7}}}, {"quantity": "the transverse magnetoresistance at 295 K, in 10 T and for a path of 10 nm, in %", "methods_and_checks": ["Plane-wave PAW DFT, on perfect crystals at zero pressure, some of which may really be disordered, or stable only at another pressure or temperature. The main method is r²SCAN. Every method takes the main one's 0 K lattice. The transport is semiclassical, and the scattering isn't calculated: all states are assumed to have equal paths. It's a mean over three axes at right angles, and has no lab check."], "members": [{"member": "TiAs2 (Pnnm)", "r²SCAN": 2.7, "PBEsol": 2.7, "LAK": 2.6, "HSE06": 3.1, "r²SCAN with spin–orbit coupling": 3.1}, {"member": "TiAs (P6_3/mmc)", "note": "In HSE06 the program warned of a possible lower state, with a gap or unpaired spins, though true metals can get that warning too. None was searched for.", "r²SCAN": 2.7, "PBEsol": 3.0, "LAK": 2.7, "HSE06": 3.0, "r²SCAN with spin–orbit coupling": 2.8}], "agreement": {"margin": 0.01, "all methods": {"on_each_member's_sign": {"agree": 2, "disagree": 0}, "on_each_pair's_order": {"agree": 0, "disagree": 1}}, "PBEsol against r²SCAN": {"on_each_member's_sign": {"agree": 2, "disagree": 0}, "on_each_pair's_order": {"agree": 0, "disagree": 0, "too_close_to_tell": 1}, "mean_difference": 0.15, "mean_absolute_difference_as_percent_of_the_mean_size": 5.6, "mean_absolute_difference_in_changes_between_members_as_percent_of_their_mean_size": null}, "LAK against r²SCAN": {"on_each_member's_sign": {"agree": 2, "disagree": 0}, "on_each_pair's_order": {"agree": 0, "disagree": 0, "too_close_to_tell": 1}, "mean_difference": -0.05, "mean_absolute_difference_as_percent_of_the_mean_size": 1.9, "mean_absolute_difference_in_changes_between_members_as_percent_of_their_mean_size": null}, "HSE06 against r²SCAN": {"on_each_member's_sign": {"agree": 2, "disagree": 0}, "on_each_pair's_order": {"agree": 0, "disagree": 0, "too_close_to_tell": 1}, "mean_difference": 0.35, "mean_absolute_difference_as_percent_of_the_mean_size": 13.0, "mean_absolute_difference_in_changes_between_members_as_percent_of_their_mean_size": null}, "r²SCAN with spin–orbit coupling against r²SCAN": {"on_each_member's_sign": {"agree": 2, "disagree": 0}, "on_each_pair's_order": {"agree": 0, "disagree": 0, "too_close_to_tell": 1}, "mean_difference": 0.25, "mean_absolute_difference_as_percent_of_the_mean_size": 9.3, "mean_absolute_difference_in_changes_between_members_as_percent_of_their_mean_size": null}}}]}